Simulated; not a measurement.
{"formula": "ZnTa2O6", "space_group": "P4_2/mnm", "property": "the electronic and static permittivities, Born charges and optical vibrations at Γ", "method": {"name": "the dielectric response, starting from the crystal as relaxed in PBE0", "program": "our DFT code", "run_in": "PBE0", "by_quantity": ["birefringence: PBE0, of the electrons alone, at long wavelengths; in size", "refractive index: PBE0, of the electrons alone, at long wavelengths"], "in_general": "Perturbation theory gives the electronic permittivity and, except in most magnets, the Born charges. Where it can't take the ground state's functional, another stands in. Harmonic vibrations give the ions' part. Against measurements, r²SCAN's electronic permittivity was typically 5% off (HSE06's 2%), at worst 31% high or 66% low, and the top frequency 3%. Across 120 crystals, r²SCAN's static permittivity was typically 4% off below 20, and 21% above. Our DFT code gives the electrons' response and force constants. A repeat uses VASP. Our own scripts take slopes where runs give only forces or Berry phases, impose symmetry and sum rules, find the modes, and apply Gonze and Lee's formulas.", "caveats": ["Our DFT code calculated the response to a field and the vibrations at Γ by perturbation theory in PBE0, for the relaxed crystal. The force constants come from a coarser k-mesh than usual, and are corrected by the change that r²SCAN shows between the two. The field's k-mesh was a little too coarse. So the response is corrected by two thirds of the change that r²SCAN shows from that mesh to a converged one, since HSE06's electronic permittivity changed by about that share in our tests.", "Those differ slightly, which adds to the error of any difference between the runs, and can by itself fail a check.", "This is the trirutile form. The usual form is orthorhombic, so a measurement may be of that."]}, "structure": {"cell": {"a": 4.742, "c": 9.192}, "sites": [["Zn", "2a", 0, 0, 0], ["Ta", "4e", 0, 0, 0.3319], ["O", "4f", 0.3126, 0.3126, 0], ["O", "8j", 0.2953, 0.2953, 0.322]], "relaxed_in": "PBE0", "starting_structure": "a calculated one from the Materials Cloud three-dimensional crystals database, as copied in the data set Massive Atomic Diversity"}, "values": {"electronic_permittivity": 4.64, "static_permittivity": 38.7, "refractive_index": 2.153, "birefringence": 0.077, "lowest_optical_vibration_at_Γ_in_cm⁻¹": 30, "highest_vibration_at_Γ_without_the_longitudinal_shift_in_cm⁻¹": 905, "highest_vibration_at_Γ_with_the_longitudinal_shift_in_cm⁻¹": 905}, "notes_on_the_results": {"notes": ["Our DFT code calculated the response to a field and the vibrations at Γ by perturbation theory in PBE0, for the relaxed crystal. The force constants come from a coarser k-mesh than usual, and are corrected by the change that r²SCAN shows between the two. The field's k-mesh was a little too coarse. So the response is corrected by two thirds of the change that r²SCAN shows from that mesh to a converged one, since HSE06's electronic permittivity changed by about that share in our tests. Uncorrected, its mean is 4.61.", "Electronic permittivity ε∞, with the ions held: 4.53 in the plane of a and b and 4.86 along c, with a mean of 4.64. Well below the gap and above the vibrations, the mean gives a refractive index of 2.153, and the birefringence is 0.077, with the higher index for a field along c.", "Born charges in e, as means over directions: Zn +2.65 (principal values +2.29, +2.80 and +2.86), Ta +7.18 (principal values +6.15, +7.66 and +7.73), O1 −2.66 (principal values −3.98, −2.77 and −1.24), O2 −2.92 (principal values −5.31, −2.11 and −1.35).", "Static permittivity, with the ions free and the cell held: 40.0 in the plane of a and b and 36.0 along c, with a mean of 38.7. Of the 34.0 that the ions add to the mean, 15.0 comes from the vibration at 205 cm⁻¹ (kinetic energy 74% O and 23% Ta), 7.71 from that at 269 cm⁻¹ (69% O and 27% Ta) and 4.55 from that at 151 cm⁻¹ (82% Zn and 11% O). The lowest vibration that adds 0.1 or more is at 92 cm⁻¹ (79% Zn and 19% Ta), and adds 1.00. The polar vibrations' mean frequency, weighted by what each adds and taken over inverse squares, is 199 cm⁻¹.", "Optical vibrations at Γ, without the longitudinal shift, run from 30 to 905 cm⁻¹, and number 51. The lowest one's kinetic energy is 99% Ta, and the highest one's 98% O. With the field that a long polar wave brings, the polar vibrations reach 895 cm⁻¹ at most, so the highest frequency is still the 905 of one that isn't polar."]}, "run_times": {"this_calculation": ["Our DFT code, PBE0 DFPT Γ-point phonons with their ground state (18 atoms, 18 k-points): 4.5 min on 16 vCPUs (AMD EPYC).", "Our DFT code, r²SCAN DFPT Γ-point phonons with their ground state, 2 runs (18 atoms): 8 s (18 k-points) and 18 s (75 k-points) on 16 vCPUs (AMD EPYC).", "Our DFT code, PBE0 single point (18 atoms, 18 k-points): 7 s on 16 vCPUs (AMD EPYC).", "Our DFT code, PBE0 DFPT permittivity and Born charges with their ground state (18 atoms, 18 k-points): 67 s on 16 vCPUs (AMD EPYC).", "Our DFT code, r²SCAN DFPT permittivity and Born charges with their ground state (18 atoms, 18 k-points): 68 s on 4 vCPUs (Intel Xeon).", "Our DFT code, r²SCAN DFPT permittivity and Born charges with their ground state (18 atoms, 75 k-points, 75-point k-mesh for the density and further k-points of its own for the field's response): 8 s on 16 vCPUs (AMD EPYC).", "Together these used 1.8 vCPU-hours."]}}